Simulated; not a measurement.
{"formula": "Nb6MoNi", "space_group": "I4/mmm", "property": "Bader charges", "method": {"name": "r²SCAN, with Bader's analysis of the density", "program": "our DFT code", "known_error": "In our tests on over 100 crystals, our DFT code's and VASP's mean charges of an element differed by 0.01 e in the median, and by about 0.3 e at most, in perchlorates, where our DFT code's match a calculation with all the electrons."}, "notes": ["Sites are numbered by element in the order of the structure's list, and are given only where an element's atoms differ by 0.05 e or more.", "A Bader charge is not an oxidation state: in a salt it's usually smaller, and in an alloy it also counts how the atoms share the space.", "Our own script averages the atoms' charges, and gives any maximum of the density on a bond between two like atoms of a non-metal or metalloid to those atoms.", "Electrons between the atoms, as in an electride, count as an atom's unless the density has a maximum there."], "values": {"mean_charges_e": {"Nb": 0.26, "Mo": -0.7, "Ni": -0.89}, "charges_of_unlike_sites_e": {"Nb1": 0.04, "Nb2": 0.38}, "mean_basin_volumes_Å3": {"Nb": 16.7, "Mo": 18.9, "Ni": 15.7}}, "structure": {"cell": {"a": 4.55, "c": 13.017}, "sites": [["Nb", "4e", 0, 0, 0.2482], ["Nb", "8g", 0, 0.5, 0.1204], ["Mo", "2a", 0, 0, 0], ["Ni", "2b", 0, 0, 0.5]], "relaxed_in": "r²SCAN", "starting_structure": "a calculated one from the Alexandria database"}, "ground_state": {"method": "r²SCAN", "program": "our DFT code", "energy_above_hull_meV_per_atom": 78, "magnetic_order": "none"}, "run_times": {"this_property": ["Our DFT code, r²SCAN single point with Bader charges (8 atoms, 800 k-points): 32 s on 4 vCPUs (AMD EPYC)."]}}